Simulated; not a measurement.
{"fragment": "Hf(CH2)", "formula": "HfCH2", "face": "HfSi(210)", "about": "Part of a network of reactions for the thermal atomic layer deposition of HfSi on itself. The slab was cut from the crystal at rev-vdW-DF2's lattice (a = 6.878, b = 3.778, c = 5.234 Å), and is 6.0 Å thick, with its lowest 42% of atoms held and Si outermost. In rev-vdW-DF2 it had the lowest surface energy of 39 endings of 9 low-index faces that aren't polar, each in its smallest cell, at chemical potentials midway between those of the film's equilibria with its two neighbouring solids. In rev-vdW-DF2's tests of this slab with Cl, CO and an adatom, a finer k-mesh than the energies' moved an energy of adsorption by up to 0.004 eV (0.2%), a wider cell (where the site was the same) by 0.009 eV (0.5%), and more held layers by 0.07 eV (4.1%), where the percentages are of those energies' mean size.", "method": "Plane-wave PAW DFT. rev-vdW-DF2 made the structures and vibrations, from starts that learned potentials proposed, and r²SCAN+rVV10, optB88-vdW and RPBE are single points on those structures. optB88-vdW is close kin to rev-vdW-DF2, so their agreement shows little, and RPBE has no dispersion, so it binds large fragments too weakly. A star marks what is adsorbed. Each fragment is alone in its cell on a clean face, where a film that grows is crowded and rough. Energies are electronic, with no zero-point energy unless they say so. The slab is Hf24Si24, with its lowest 20 atoms held, in a cell of 1.07 nm² by 22.5 Å, with a dipole correction. Its k-mesh is 2×2 shifted for structures and 3×3 for energies, which are extrapolated from a Gaussian smearing of 0.2 eV. Each energy had a search for lower electronic states. rev-vdW-DF2's also tested for a magnet, and the other methods have spin only where it found one. Free molecules and solids were relaxed in rev-vdW-DF2 too, in cells and meshes of their own, and each method has one cutoff for them and the slab. Atoms count as bonded within 1.22 times the sum of their covalent radii plus 0.1 Å, and hollows of different stacking aren't told apart. Wavenumbers are with the slab held still, so by the reduced mass the stretch of a bond to one of its atoms is too low, by up to about half where that atom is much the lighter.", "search": "The learned potential PET-MAD relaxed 40 starts, which were made by docking it at random sites. It then tried 16 changes to the lowest. Another learned potential relaxed 96 more starts. DFT relaxed 5 of the proposed structures.", "known_errors": ["Against 9 binding energies of H, O and small molecules on Ru, Rh and Ir, derived from measurements, the mean absolute error was 0.33 eV (29% of the mean size) in rev-vdW-DF2, 0.49 (43%) in r²SCAN+rVV10, 0.33 (29%) in optB88-vdW and 0.29 (25%) in RPBE. In rev-vdW-DF2, all of them were too strong. RPBE's error is mostly that of NH₃ and two alkanes, which it binds too weakly or not at all. In rev-vdW-DF2, 7 differences between them of over 0.2 eV (0.61 on average) were 25% off, and 100% had the right sign. So rev-vdW-DF2 missed our pass mark (0.2 eV and 25%, with differences under 50% off and 85% right in sign). Trends between faces are barely tested. No measured case had a halogen, a precursor or a large ligand, or was on Mo or a compound.", "In all 26 whole reactions that were checked against tabulated enthalpies (of metal halides, carbonyls and RuO₄), all four methods put the way from the gaseous precursor to the film too far uphill, by a mean 1.6 to 1.9 eV a molecule (47% to 57% of the mean size). Their spread doesn't show this error, and how it's shared among the steps is unknown.", "A random 75 early fragments were searched again, about three times as hard and from another seed. In rev-vdW-DF2 that found a state over 0.1 eV lower (3% of a mean formation energy) in 6 of them, by at most 0.8 eV. The larger ones among them had had about 50 to 65 starts on PET-MAD, where later ones have 112."], "formation_energy_eV": {"reaction": "Hf(solid) + CH4(g) → Hf(CH2)* + H2(g)", "rev-vdW-DF2": 1.65, "r²SCAN+rVV10": 1.82, "optB88-vdW": 1.64, "RPBE": 2.02, "range": "0.38 eV, 21% of their mean size (0.18 eV without RPBE)", "signs": "agree"}, "in_rev-vdW-DF2": {"bonded": "Hf to 3 Hf and 2 Si; C to 1 Hf", "bonds_to_the_slab_Å": {"Hf1–Si(s)": [2.54, 2.81], "Hf1–Hf(s)": [3.13, 3.13, 3.25], "C2–Hf(s)": [2.32]}, "own_bonds_Å": {"Hf1–C2": 2.08, "C2–H3": 1.13, "C2–H4": 1.1}, "bader_charge_e": 0.18, "bader_charges_e": {"Hf1": 1.13, "C2": -0.95, "H3": -0.04, "H4": 0.03}, "work_function_eV": {"clean": 4.4, "with_it": 4.02}, "d_band_centre_of_the_bonded_atoms_when_clean_eV": 1.4, "largest_move_of_a_slab_atom_Å": 0.37, "wavenumbers_cm-1": "51 83 137 152 276 374 469 501 569 1241 2742 3022", "poses_and_their_eV_above_it_on_the_structures_mesh": [["Hf to 3 Hf and 2 Si; C to 1 Hf", 0.0], ["Hf to 4 Hf and 2 Si; C to 2 Hf; H to 1 Hf", 0.08], ["Hf to 4 Hf and 2 Si; C to 1 Hf", 0.15]], "structure_Å": "Hf1 0.00 0.00 1.43; C2 -0.94 1.77 1.98; H3 -0.05 2.08 2.60; H4 -1.88 2.04 2.50; Si(s) -0.41 -0.01 -1.08; Hf(s) 2.01 1.18 -0.84; Hf(s) 1.42 -2.06 -0.45; Hf(s) -0.94 2.50 -0.21; Si(s) -1.29 -2.12 0.10"}, "run_times": ["a search for a fragment's poses with the learned potential PET-MAD (52 atoms): 110 s on 16 vCPUs (AMD EPYC).", "relaxations with a learned potential, and not DFT (52 atoms): 22 s on one shared H100.", "rev-vdW-DF2 relaxation of a slab, 6 runs (48 to 52 atoms): 69 to 537 s each on 16 vCPUs (AMD EPYC, Intel Xeon).", "rev-vdW-DF2 single point on a slab, with a search for lower electronic states, 4 runs (48 to 52 atoms): 25 to 684 s each on 16 vCPUs (Intel Xeon).", "r²SCAN+rVV10 single point on a slab, with a search for lower electronic states, 2 runs (48 to 52 atoms): 90 to 320 s each on 16 vCPUs (AMD EPYC, Intel Xeon).", "optB88-vdW single point on a slab, with a search for lower electronic states, 2 runs (48 to 52 atoms): 50 to 79 s each on 16 vCPUs (AMD EPYC, Intel Xeon).", "RPBE single point on a slab, with a search for lower electronic states, 2 runs (48 to 52 atoms): 24 to 37 s each on 16 vCPUs (AMD EPYC, Intel Xeon).", "rev-vdW-DF2 force constants of an adsorbate by finite differences in the DFT code (52 atoms): 326 s on 16 vCPUs (AMD EPYC)."]}